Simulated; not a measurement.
{"formula": "YS", "space_group": "Fm-3m", "property": "relaxed structure and ground state", "method": {"name": "r²SCAN+D4", "program": "dft", "in_general": "The crystal is relaxed with density functional theory in a plane-wave PAW code, using r²SCAN+D4, with spin. That is r²SCAN, a meta-GGA functional, with the D4 correction for dispersion forces. DFT starts from a learned potential's guess (PET-MAD or PET-OMat) where that lies near the starting structure, and from the starting structure too where the guess goes far. A few collinear magnetic orders are tried wherever a moment survives, and the relaxation keeps the starting symmetry unless such an order lowers it. All this is at 0 K, for perfectly ordered crystals, without zero-point energy, spin–orbit coupling or a Hubbard U. D4 adds an attraction between pairs of atoms, whose strength goes by their elements, their numbers of neighbours and their estimated charges, and a term for triples. For many elements the pairs' strength can change abruptly with the number of neighbours, which put steps of up to 40 meV per atom in the energies of their measured crystals as we scaled the cells. Such steps turned up with Be, Na, Mg, K, Ca, Cr, Mn, Fe, Co, Ni, Rb, Sr, Tc, Ru, Pd, In, Sn, Cs, Ba, Eu, Re, Os, Tl and Pb, though seldom with some of them. Smaller ones, of up to about 7 meV per atom, also turned up with some of the other elements, most often Mo and W."}, "structure": {"cell": {"a": 5.509}, "sites": [["Y", "4a", 0, 0, 0], ["S", "4b", 0.5, 0.5, 0.5]], "relaxed_in": "r²SCAN+D4", "starting_structure": "a measured one from the Crystallography Open Database", "before_relaxation": {"space_group": "Fm-3m", "cell": {"a": 5.487}, "sites": [["Y", "4a", 0, 0, 0], ["S", "4b", 0.5, 0.5, 0.5]]}}, "values": {"volume_Å3_per_atom": 20.9, "density_g_per_cm3": 4.8, "formation_energy_eV_per_atom": -2.302, "band_gap_eV": 0.0, "magnetic_order": "none"}, "measured": ["Measured at an unlisted temperature: a = 5.487 Å (High Temperature Science 2, 398, 1970; COD 1539528). The relaxed volume is 1.2% larger."], "notes_on_the_results": {"notes": ["Relaxed YS: space group Fm-3m, 2 atoms in the primitive cell, 20.90 Å³ per atom, 4.80 g/cm³", "Neighbours: Y has 6 S at 2.75 Å [YS₆ octahedron]. S has 6 Y at 2.75 Å. The shortest Y–Y distance is 3.90 Å.", "Formation energy: −2.302 eV per atom, from hcp Y (space group P6_3/mmc, ferromagnetic in r²SCAN+D4, unlike the real metal; the moments lower it by about 40 meV per atom) and orthorhombic S₈ (space group Fddd).", "Magnetism: no moments. No lower state came from starting with parallel spins.", "Band gap (r²SCAN+D4): none, so it is a metal. The density of states at the Fermi level, averaged over about 0.1 eV, is 0.44 per eV per atom."]}, "run_times": {"this_calculation": ["r²SCAN+D4 single point, 4 runs (2 atoms): from 2 s (11×11×11 k-mesh, light settings) to 6 s (11×11×11 k-mesh, spin-polarised, light settings) on 4 vCPUs (Intel Xeon), summing to 16 s.", "r²SCAN+D4 relaxation, 2 runs (2 atoms): 9 s (13×13×13 k-mesh, 5 steps) and 10 s (17×17×17 k-mesh, 4 steps) on 4 vCPUs.", "r²SCAN+D4 single point with band energies (2 atoms, 1,024 k-points, bands at 177 k-points): 4 s on 4 vCPUs (Intel Xeon).", "Together these used 2.6 vCPU-minutes."]}}